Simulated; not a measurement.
{"formula": "C14H19NO3", "space_group": "P2_1", "property": "electric field gradients and quadrupole couplings", "method": {"name": "r²SCAN+rVV10", "program": "dft", "known_error": "In our tests on 74 crystals, 83 quadrupole couplings of various elements lay typically 10% from the measured ones, and within 25% four times in five, though small ones can be far off."}, "notes": ["The gradients are for atoms at rest. Vzz is the tensor's principal value of largest size. A coupling is the size of eQVzz/h, for the isotope's tabulated quadrupole moment Q (Stone, IAEA, INDC(NDS)-0833, 2021). A site's number counts its element's sites in the structure's order.", "Our tests had no ²H, and no ¹⁴N in a molecule. Where water or a CH₃, NH₃ or NH₄ group turns, a measured coupling is an average, and can be far smaller.", "The remaining notes are on the crystal's structure and ground state.", "In a crystal of molecules, the gap in r²SCAN+rVV10 was typically 35 to 45% narrower than by G₀W₀ in our tests."], "caution": "Some of these results are doubtful; see the notes after them.", "structure": {"cell": {"a": 6.027, "b": 8.208, "c": 13.194, "beta": 104.09}, "sites": [["C", "2a", 0.0213, -0.0052, 0.2092], ["C", "2a", 0.0219, 0.6058, 0.0764], ["C", "2a", 0.0684, 0.0833, 0.0303], ["C", "2a", 0.0689, 0.5256, 0.9067], ["C", "2a", 0.0855, 0.7825, 0.7405], ["C", "2a", 0.1632, 0.5561, 0.6481], ["C", "2a", 0.2021, 0.0035, 0.6278], ["C", "2a", 0.2478, 0.7002, 0.5986], ["C", "2a", 0.2566, 0.8377, 0.6778], ["C", "2a", 0.2513, 0.5737, 0.1206], ["C", "2a", 0.2801, 0, 0.2491], ["C", "2a", 0.2989, 0.4922, 0.952], ["C", "2a", 0.3728, 0.0509, 0.5644], ["C", "2a", 0.3906, 0.5172, 0.0579], ["H", "2a", 0.0359, 0.3734, 0.7746], ["H", "2a", 0.0876, 0.1468, 0.8746], ["H", "2a", 0.0312, 0.9977, 0.574], ["H", "2a", 0.0867, 0.3296, 0.2943], ["H", "2a", 0.1334, 0.8184, 0.8225], ["H", "2a", 0.1213, 0.7263, 0.5255], ["H", "2a", 0.1737, 0.2251, 0.6797], ["H", "2a", 0.2472, 0.1109, 0.0633], ["H", "2a", 0.2764, 0.2797, 0.5384], ["H", "2a", 0.3266, 0.973, 0.3325], ["H", "2a", 0.3491, 0.1195, 0.2373], ["H", "2a", 0.3231, 0.5926, 0.2034], ["H", "2a", 0.3592, 0.909, 0.2088], ["H", "2a", 0.4059, 0.4444, 0.9035], ["H", "2a", 0.4104, 0.675, 0.5796], ["H", "2a", 0.3944, 0.9492, 0.5141], ["H", "2a", 0.4273, 0.8428, 0.7312], ["H", "2a", 0.4303, 0.9924, 0.9077], ["H", "2a", 0.4597, 0.5744, 0.3815], ["O", "2a", 0.1596, 0.4127, 0.6172], ["O", "2a", 0.2027, 0.1161, 0.7099], ["O", "2a", 0.3007, 0.1857, 0.4971], ["N", "2a", 0.0886, 0.6052, 0.7308]], "relaxed_in": "r²SCAN+rVV10", "starting_structure": "a measured one from the Crystallography Open Database"}, "values": {"sites": {"C1": {"Vzz_1e21_V_per_m2": 2.98, "asymmetry": 0.36}, "C2": {"Vzz_1e21_V_per_m2": 3.19, "asymmetry": 0.05}, "C3": {"Vzz_1e21_V_per_m2": 2.87, "asymmetry": 0.14}, "C4": {"Vzz_1e21_V_per_m2": 2.53, "asymmetry": 0.54}, "C5": {"Vzz_1e21_V_per_m2": 3.08, "asymmetry": 0.27}, "C6": {"Vzz_1e21_V_per_m2": 3.67, "asymmetry": 0.53}, "C7": {"Vzz_1e21_V_per_m2": 3.26, "asymmetry": 0.06}, "C8": {"Vzz_1e21_V_per_m2": -0.96, "asymmetry": 0.94}, "C9": {"Vzz_1e21_V_per_m2": 0.71, "asymmetry": 0.53}, "C10": {"Vzz_1e21_V_per_m2": 2.99, "asymmetry": 0.15}, "C11": {"Vzz_1e21_V_per_m2": 0.67, "asymmetry": 0.37}, "C12": {"Vzz_1e21_V_per_m2": 2.7, "asymmetry": 0.25}, "C13": {"Vzz_1e21_V_per_m2": 3.42, "asymmetry": 0.22}, "C14": {"Vzz_1e21_V_per_m2": 3.11, "asymmetry": 0.11}, "H1": {"Vzz_1e21_V_per_m2": 2.66, "asymmetry": 0.04, "isotope": "2H", "quadrupole_coupling_size_MHz": 0.184, "highest_NQR_line_MHz": 0.14}, "H2": {"Vzz_1e21_V_per_m2": 2.84, "asymmetry": 0.06, "isotope": "2H", "quadrupole_coupling_size_MHz": 0.196, "highest_NQR_line_MHz": 0.15}, "H3": {"Vzz_1e21_V_per_m2": 2.54, "asymmetry": 0.04, "isotope": "2H", "quadrupole_coupling_size_MHz": 0.176, "highest_NQR_line_MHz": 0.134}, "H4": {"Vzz_1e21_V_per_m2": 2.64, "asymmetry": 0.05, "isotope": "2H", "quadrupole_coupling_size_MHz": 0.183, "highest_NQR_line_MHz": 0.139}, "H5": {"Vzz_1e21_V_per_m2": 2.73, "asymmetry": 0.04, "isotope": "2H", "quadrupole_coupling_size_MHz": 0.188, "highest_NQR_line_MHz": 0.143}, "H6": {"Vzz_1e21_V_per_m2": 2.69, "asymmetry": 0.04, "isotope": "2H", "quadrupole_coupling_size_MHz": 0.186, "highest_NQR_line_MHz": 0.141}, "H7": {"Vzz_1e21_V_per_m2": 3.45, "asymmetry": 0.18, "isotope": "2H", "quadrupole_coupling_size_MHz": 0.238, "highest_NQR_line_MHz": 0.189}, "H8": {"Vzz_1e21_V_per_m2": 2.89, "asymmetry": 0.07, "isotope": "2H", "quadrupole_coupling_size_MHz": 0.2, "highest_NQR_line_MHz": 0.153}, "H9": {"Vzz_1e21_V_per_m2": 3.54, "asymmetry": 0.16, "isotope": "2H", "quadrupole_coupling_size_MHz": 0.244, "highest_NQR_line_MHz": 0.193}, "H10": {"Vzz_1e21_V_per_m2": 2.83, "asymmetry": 0.03, "isotope": "2H", "quadrupole_coupling_size_MHz": 0.195, "highest_NQR_line_MHz": 0.148}, "H11": {"Vzz_1e21_V_per_m2": 2.82, "asymmetry": 0.03, "isotope": "2H", "quadrupole_coupling_size_MHz": 0.195, "highest_NQR_line_MHz": 0.147}, "H12": {"Vzz_1e21_V_per_m2": 2.9, "asymmetry": 0.05, "isotope": "2H", "quadrupole_coupling_size_MHz": 0.201, "highest_NQR_line_MHz": 0.153}, "H13": {"Vzz_1e21_V_per_m2": 2.8, "asymmetry": 0.02, "isotope": "2H", "quadrupole_coupling_size_MHz": 0.193, "highest_NQR_line_MHz": 0.146}, "H14": {"Vzz_1e21_V_per_m2": 2.87, "asymmetry": 0.07, "isotope": "2H", "quadrupole_coupling_size_MHz": 0.199, "highest_NQR_line_MHz": 0.152}, "H15": {"Vzz_1e21_V_per_m2": 2.65, "asymmetry": 0.03, "isotope": "2H", "quadrupole_coupling_size_MHz": 0.183, "highest_NQR_line_MHz": 0.139}, "H16": {"Vzz_1e21_V_per_m2": 2.68, "asymmetry": 0.08, "isotope": "2H", "quadrupole_coupling_size_MHz": 0.186, "highest_NQR_line_MHz": 0.143}, "H17": {"Vzz_1e21_V_per_m2": 2.66, "asymmetry": 0.01, "isotope": "2H", "quadrupole_coupling_size_MHz": 0.184, "highest_NQR_line_MHz": 0.139}, "H18": {"Vzz_1e21_V_per_m2": 2.89, "asymmetry": 0.05, "isotope": "2H", "quadrupole_coupling_size_MHz": 0.2, "highest_NQR_line_MHz": 0.152}, "H19": {"Vzz_1e21_V_per_m2": 2.61, "asymmetry": 0.07, "isotope": "2H", "quadrupole_coupling_size_MHz": 0.18, "highest_NQR_line_MHz": 0.138}, "O1": {"Vzz_1e21_V_per_m2": -12.5, "asymmetry": 0.71, "isotope": "17O", "quadrupole_coupling_size_MHz": 7.75, "highest_NQR_line_MHz": 2.15}, "O2": {"Vzz_1e21_V_per_m2": -16.2, "asymmetry": 0.95, "isotope": "17O", "quadrupole_coupling_size_MHz": 10.0, "highest_NQR_line_MHz": 2.67}, "O3": {"Vzz_1e21_V_per_m2": -16.5, "asymmetry": 0.97, "isotope": "17O", "quadrupole_coupling_size_MHz": 10.2, "highest_NQR_line_MHz": 2.72}, "N": {"Vzz_1e21_V_per_m2": -7.72, "asymmetry": 0.12, "Vzz_axis": "at 85° to its shortest bond (to C)", "isotope": "14N", "quadrupole_coupling_size_MHz": 3.81, "highest_NQR_line_MHz": 2.98}}}, "ground_state": {"method": "r²SCAN+rVV10", "program": "dft", "energy_above_hull_meV_per_atom": 141, "magnetic_order": "none"}, "notes_on_the_results": {"notes": ["Among the atoms of N, Vzz lies along 2 different directions.", "By Löwdin's projections, N's p orbital along the axis of Vzz holds 1.55 electrons, and the two across it 1.18 each on average. These counts move charge from anions to cations, so they compare only between sites with like neighbours, and to about 0.03 electron. In our tests such counts followed large changes of a gradient, but not always those of about 10%.", "Where the asymmetry is near 1, Vzz's sign and axis say little."]}, "run_times": {"this_property": ["r²SCAN+rVV10 single point with electric field gradients (74 atoms, 72 k-points): 36 s on 16 vCPUs (Intel Xeon).", "r²SCAN+rVV10 single point (74 atoms, 72 k-points): 52 s on 16 vCPUs (Intel Xeon).", "Together these used 23 vCPU-minutes."]}}